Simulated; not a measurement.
{"formula": "Cs2Mg2S3", "space_group": "C2/m", "property": "spin–orbit splittings at the band edges", "method": {"name": "r²SCAN with spin–orbit coupling", "program": "dft", "known_error": "In our tests on 11 semiconductors with no atom heavier than tellurium, r²SCAN's split-off energies were typically 5% under the measured ones (in Carrier and Wei, arXiv:cond-mat/0403409), while its gaps are usually too narrow, and its spin splittings have had only one test against measurement (Sakano et al., arXiv:1205.3005)."}, "notes": ["The bands, and so the gap, were made self-consistent with spin–orbit coupling, with no atom moved.", "The crystal has an inversion, which with time reversal keeps every level twofold, so no band's spins are split.", "Coordinates of k are in the reciprocal axes of the conventional cell.", "The remaining notes are on the crystal's structure and ground state.", "The gap in r²SCAN+rVV10 is typically 20 to 30% too narrow, by our tests."], "structure": {"cell": {"a": 13.685, "b": 4.159, "c": 8.591, "beta": 123.27}, "sites": [["Cs", "4i", 0.4294, 0, 0.6446], ["Mg", "4i", 0.1916, 0, 0.0658], ["S", "2a", 0, 0, 0], ["S", "4i", 0.1955, 0, 0.7775]], "relaxed_in": "r²SCAN+rVV10", "starting_structure": "a calculated one from the Alexandria database"}, "values": {"r²SCAN_gap_without_the_coupling_eV": 3.03, "r²SCAN_gap_with_the_coupling_eV": 3.03, "valence_top_at": "near k = (0.92, 0, −0.51)", "conduction_bottom_at": "Γ", "valence_spin_splitting_meV": 0, "valence_spin_splitting_coefficient_α_eV_Å": 0, "conduction_spin_splitting_meV": 0, "conduction_spin_splitting_coefficient_α_eV_Å": 0}, "ground_state": {"method": "r²SCAN+rVV10", "program": "dft", "energy_above_hull_meV_per_atom": 22, "magnetic_order": "none"}, "notes_on_the_results": {"notes": ["Without the coupling, neither edge is a threefold level that lies clear of the other bands, so no split-off energy is given."]}, "run_times": {"this_property": ["r²SCAN single point, 2 runs (7 atoms): 7 s (48 k-points) and 21 s (200 k-points) on 4 vCPUs (Intel Xeon).", "r²SCAN single point with band energies, 2 runs (7 atoms, 48 k-points): 10 s (bands at 10 k-points) and 20 s (bands at 88 k-points) on 4 vCPUs (Intel Xeon).", "r²SCAN+SOC single point with band energies (7 atoms, 48 k-points, with a search for the band edges over many further k-points): 6 s on 16 vCPUs (AMD EPYC).", "Together these used 5.5 vCPU-minutes."]}}